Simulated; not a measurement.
{"formula": "Hf2Pd2AlSb", "space_group": "I-42d", "property": "point defect", "of": {"defect": "N on Sb's site"}, "method": {"name": "r²SCAN supercell at one k-point, searched from several starting structures in PBEsol, corrected for its size, and set against HSE06's band edges", "program": "VASP 6.6.1, with our DFT code for the band edges and the permittivity, and pydefect 0.10.1 for the correction"}, "notes": ["Charges from +2 to −4 were calculated, in a supercell of 60 atoms whose images lie 11.7 Å apart. There, at one mean-value k-point, away from Γ, VASP relaxed 29 defect structures with PBEsol, and then, with r²SCAN, the best at each charge that the defect held. A relaxation stops, often at its first step in the second functional, once it is predicted to gain under 4 meV more in the first or 8 meV in the second, and that gain is counted. One that runs out of steps may have up to 50 meV left. The size correction (after Kumagai and Oba) uses a static permittivity of 22 to 23 by axis.", "This method has missed carriers that trap themselves on low-spin Co in its oxides, so it may miss one on Pd here, and a level near a band edge may in truth be deeper.", "N₂ is taken as no richer than at 1000 K and 1 bar, and all else is at 0 K.", "The remaining notes are on the crystal's structure and ground state.", "In an intermetallic compound, boride, carbide or silicide of a transition metal, the gap in r²SCAN can be too wide as well as too narrow."], "caution": "Some of these results are doubtful; see the notes after them.", "structure": {"cell": {"a": 6.245, "c": 12.492}, "sites": [["Hf", "8c", 0, 0, 0.2449], ["Pd", "8d", 0.2425, 0.25, 0.125], ["Al", "4a", 0, 0, 0], ["Sb", "4b", 0, 0, 0.5]], "relaxed_in": "r²SCAN", "starting_structure": "a calculated one from the Open Quantum Materials Database"}, "values": {"host_band_gap_eV": 0.69, "stable_charges": [0, -1], "further_charges_may_be_stable": true, "transition_levels": [{"charges": "0/-1", "above_valence_band_eV": null, "below_conduction_band_eV": null}], "formation_energy_with_fermi_level_at_valence_band_top_eV": {"0": null, "-1": 6.05, "-2": 6.81}, "formation_energy_with_fermi_level_in_mid_gap_eV": 5.71, "growth_for_these_energies": {"favours_the_defect": "most", "chemical_potentials_from_elements_at_0_K_eV": {"N": -3.39, "Sb": -0.82}, "in_equilibrium_with": ["solid Pd₂HfAl from the Materials Project", "solid HfN from OQMD"]}, "unpaired_electrons": {"-1": 1}}, "ground_state": {"method": "r²SCAN", "program": "our DFT code", "energy_above_hull_meV_per_atom": 0, "magnetic_order": "none"}, "notes_on_the_results": {"notes": ["Aligned by the mean electrostatic potential, HSE06's valence-band top lies 0.12 eV below r²SCAN's, and its conduction-band bottom 0.02 eV below r²SCAN's, whose gap is 0.59 eV with the supercell's settings. These values leave out spin–orbit coupling, which narrows the ground state's gap by 0.02 eV. Unless it is said below, a deep level stays put while those edges move, so its depth changes by that edge's shift.", "The level (0/−1) isn't given: a further hole may well be held like the one before it, but this method can't show how deeply. It isn't known whether the defect can turn positive. At a charge of −1 the electron has a wide orbital made of the band's own states, so that electron's energy is counted from the conduction-band bottom, and moves with it from r²SCAN to HSE06.", "At a charge of −1, with one unpaired electron and 61% of the atoms' spin on four Hf and one Pd, it has 2 Hf at 2.02 to 2.05 Å, 1 Al at 2.06 Å and 1 Pd at 2.08 Å, where Sb had 4 Pd at 2.73 Å and 6 Hf at 3.12 to 3.19 Å (of which 4 Hf are now 3.73 to 5.22 Å away and 3 Pd are now 3.61 to 4.86 Å away), and lies 2.4 Å off the site.", "At a charge of −2 it or the atoms near it can rearrange, but the best such structure that was found misses being stable by 0.07 eV where it comes nearest: it has 3 Hf at 2.00 to 2.18 Å and 1 Pd at 2.32 Å, where Sb had 4 Pd at 2.73 Å and 6 Hf at 3.12 to 3.19 Å (of which 3 Hf are now 3.88 to 4.45 Å away and 3 Pd are now 3.08 to 4.19 Å away), and lies 1.6 Å off the site, and one Hf atom has moved 1.0 Å towards the defect's site.", "These further numbers aren't settled. By r²SCAN's own states, at 0, −1, −2, −3 and −4, (0/−1) lies 0.14 eV inside the valence band. A carrier in a wide orbital is counted from its band edge there, and moves with it from r²SCAN to HSE06. The energy of so spread an electron depends on the cell. At its one k-point, the perfect crystal's lowest empty level lies 0.16 eV above the conduction-band bottom. The energy of so spread a hole depends on the cell. At its one k-point, the perfect crystal's highest filled level lies 0.16 eV below the valence-band top.", "These numbers aren't settled, and are only for information. With the Fermi level at the valence-band top, the formation energy came out at 6.01 eV or less at a charge of 0. A bound isn't a run's energy, but that of the next charge with a weakly bound carrier added.", "With the Fermi level at the valence-band top, the formation energy is 7.68 eV at a charge of −3 and 8.77 eV at −4. By these runs those charges are never stable, and in a larger cell the defect may not keep them.", "At a charge of −1 it has moved so far that it is really an interstitial beside a vacancy. An electron that might trap itself beside it wasn't sought. Only the nearest neighbours are listed, so longer bonds may be left out."], "on_the_method": {"known_error": "This sort of defect wasn't checked systematically, but donors' levels deeper than 0.1 eV were 0.4 eV from measured ones on average, and anion vacancies' 0.6 eV; formation energies were 0.5 eV off for Schottky and Frenkel pairs, nearly all in halides, and a like calculation of neutral oxygen vacancies was 0.8 eV off."}}, "run_times": {"this_property": ["Our DFT code, r²SCAN single point (12 atoms, 36 k-points): 18 s on 4 vCPUs (Intel Xeon).", "Our DFT code, HSE06 single point with band energies (12 atoms, 75 k-points, bands at 5 k-points): 4.8 min on 16 vCPUs (Intel Xeon).", "Our DFT code, r²SCAN single point with band energies (12 atoms, 75 k-points, bands at 4 k-points): 27 s on 4 vCPUs (Intel Xeon).", "Our DFT code, r²SCAN DFPT Γ-point phonons, permittivity and Born charges with their ground state (12 atoms, 147 k-points, further k-points of its own for the field's response): 4.9 min on 16 vCPUs (Intel Xeon).", "pydefect, finite-size charge corrections, 32 runs: 2 s each on 4 vCPUs (Intel Xeon), summing to 64 s.", "Its runs, timed or not, include those on the perfect crystal, and any on an element, but not those behind its hull of competing phases."]}}